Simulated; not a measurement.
{"formula": "Ta2PtAl", "space_group": "Immm", "property": "relaxed structure and formation energy", "method": {"name": "r²SCAN", "program": "dft", "known_error": "On alloys and other crystals with few anions or none in our tests, it missed measured formation enthalpies by 0.05 eV per atom and volumes by 1.5% on average. Its competing phases and elements may have used any of our builds. Put on one zero, their energies agreed within 0.13 meV per atom in nine of ten, but about one magnetic run in fifty ended in another state."}, "notes": ["A learned potential took the relaxation's first steps, and DFT finished it. No distortion of lower symmetry was looked for, except any that an order of spins or orbitals brings, so the crystal may be unstable against one.", "The values with spin–orbit coupling rest on a further run, with no atom moved. All the others leave it out.", "The hull is built from a list of measured and predicted phases of these elements, in the same method. Most of those were relaxed by a learned potential and then loosely by DFT, which in a few left the potential's cell as it was.", "In our tests the cohesive energies of 22 transition metals missed by 0.4 eV per atom on average, and a compound carries its elements' errors in proportion.", "The states at the Fermi level are averaged over about 0.1 eV.", "The formation energy is relative to bcc Ta, fcc Pt and fcc Al.", "Our list of phases has no other structure of this formula, so none was compared."], "values": {"formation_energy_eV_per_atom": -0.553, "energy_above_hull_meV_per_atom": 86, "cohesive_energy_eV_per_atom": 6.85, "band_gap_eV": 0.0, "states_at_fermi_level_per_eV_per_atom": 0.56, "unenhanced_sommerfeld_coefficient_mJ_per_K2_per_mol_of_atoms": 1.31, "density_g_per_cm3": 14.99, "volume_Å3_per_atom": 16.17, "magnetic_order": "none", "formation_energy_with_spin_orbit_eV_per_atom": -0.552, "band_gap_with_spin_orbit_eV": 0.0, "states_at_fermi_level_with_spin_orbit_per_eV_per_atom": 0.57, "dimensions_of_bonding": 3, "is_polar": false, "nearest_neighbours_Å": {"Pt–Al": 2.72, "Ta–Ta": 2.72}, "neighbours": {"Ta": "6 Ta (4 at 2.72 and 2 at 3.45 Å), 4 Pt (2 at 2.80 and 2 at 3.09 Å) and 4 Al (2 at 2.84 and 2 at 3.05 Å)", "Pt": "4 Al at 2.72 Å and 8 Ta (4 at 2.80 and 4 at 3.09 Å)", "Al": "4 Pt at 2.72 Å and 8 Ta (4 at 2.84 and 4 at 3.05 Å)"}, "shortest_distances_of_other_pairs_Å": {"Pt–Pt": 3.45, "Al–Al": 3.45}, "lowest_mixture_of_other_formulas": [{"formula": "Ta13Pt3", "space_group": "Pmmm", "share_of_atoms": 0.561, "formation_energy_eV_per_atom": -0.381, "structure_is_from": "our own calculations"}, {"formula": "Pt2Al3", "space_group": "P-3m1", "share_of_atoms": 0.307, "formation_energy_eV_per_atom": -1.083, "structure_is_from": "the Materials Project"}, {"formula": "Ta2PtAl3", "space_group": "P6_3/mmc", "share_of_atoms": 0.132, "formation_energy_eV_per_atom": -0.699, "structure_is_from": "OQMD"}], "energy_above_that_mixture_meV_per_atom": 86}, "structure": {"cell": {"a": 3.448, "b": 4.196, "c": 8.941}, "sites": [["Ta", "4i", 0, 0, 0.2469], ["Pt", "2b", 0, 0.5, 0.5], ["Al", "2d", 0.5, 0, 0.5]], "relaxed_in": "r²SCAN", "before_relaxation": {"source": "a calculated one from the Alexandria database", "space_group": "Immm", "cell": {"a": 3.479, "b": 4.217, "c": 8.971}, "sites": [["Ta", "4i", 0, 0, 0.2476], ["Pt", "2b", 0, 0.5, 0.5], ["Al", "2d", 0.5, 0, 0.5]]}}, "notes_on_the_results": {"notes": ["No lower state came from starting with parallel spins."]}, "run_times": {"relaxation_and_ground_state": ["The learned potential PET-MAD, first guess at the structure, which DFT may not use (4 atoms): 11 s on 4 vCPUs (AMD EPYC).", "r²SCAN single point, 4 runs (4 atoms): from 6 s (147 k-points, spin-polarised) to 8 s (480 k-points, spin-polarised, light settings) on 4 vCPUs (AMD EPYC), summing to 28 s.", "r²SCAN relaxation (4 atoms, 588 k-points, 6 steps): 9 s on 4 vCPUs (AMD EPYC).", "r²SCAN relaxation (4 atoms, 3,200 k-points, 7 steps): 12 s on 16 vCPUs (AMD EPYC).", "r²SCAN single point with band energies (4 atoms, 768 k-points, bands at 485 k-points): 13 s on 4 vCPUs (AMD EPYC).", "r²SCAN single point with density of states (4 atoms, 2,352 k-points): 16 s on 4 vCPUs (AMD EPYC).", "r²SCAN+SOC single point with density of states (4 atoms, 2,352 k-points): 18 s on 16 vCPUs (AMD EPYC).", "Together these used 13 vCPU-minutes."]}}